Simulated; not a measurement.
{"formula": "C8H13NO7", "space_group": "P-1", "property": "relaxed structure and formation energy", "method": {"name": "r²SCAN+rVV10", "program": "dft", "known_error": "On molecular and organic crystals with hydrogen in our tests, none with a Hubbard U, it put 14 formation energies 0.1 eV per atom below their measured enthalpies, and made volumes 5% too small, on average. Its competing phases and elements may have used any of our builds. Put on one zero, their energies agreed within 0.13 meV per atom in nine of ten, but about one magnetic run in fifty ended in another state."}, "notes": ["The hull is built from a list of measured and predicted phases of these elements, in the same method. Most of those were relaxed by a learned potential and then loosely by DFT, which in a few left the potential's cell as it was.", "The formation energy leaves out zero-point energy, which matters with so much hydrogen, and in our tests those of compounds rich in N–H bonds lay 0.06 to 0.19 eV per atom below their measured enthalpies.", "The cohesive energy is relative to free atoms, and not to free molecules.", "An organic compound can lie far above the hull and still keep, since its bonds change only over high barriers.", "The groups are judged by their atoms' distances, and leave out bonds to metals.", "A label such as C1 counts that element's sites, in the structure's order.", "The formation energy is relative to graphite, H₂ molecules, O₂ molecules and N₂ molecules.", "Our list of phases has no other structure of this formula, so none was compared.", "In a crystal of molecules, the gap in r²SCAN+rVV10 was typically 35 to 45% narrower than by G₀W₀ in our tests."], "structure": {"cell": {"a": 5.772, "b": 8.188, "c": 10.567, "alpha": 97.11, "beta": 105.73, "gamma": 90.84}, "sites": [["C", "2i", 0.0087, 0.2245, 0.0651], ["C", "2i", 0.1014, 0.8115, 0.5519], ["C", "2i", 0.2506, 0.3186, 0.1029], ["C", "2i", 0.2966, 0.4308, 0.2346], ["C", "2i", 0.3608, 0.1172, 0.7739], ["C", "2i", 0.3564, 0.877, 0.5929], ["C", "2i", 0.4367, 0.5179, 0.7049], ["C", "2i", 0.4623, 0.0034, 0.6847], ["H", "2i", 0.0011, 0.8529, 0.8594], ["H", "2i", 0.0144, 0.854, 0.0289], ["H", "2i", -0.0056, 0.5607, 0.1447], ["H", "2i", 0.0455, -0.0028, 0.6955], ["H", "2i", 0.1396, 0.6931, 0.9448], ["H", "2i", 0.1248, 0.6315, 0.3055], ["H", "2i", 0.2351, 0.3671, 0.3057], ["H", "2i", 0.2556, 0.6693, 0.1864], ["H", "2i", 0.2191, 0.3644, 0.5736], ["H", "2i", 0.3696, 0.3645, 0.953], ["H", "2i", 0.3472, 0.9699, 0.3016], ["H", "2i", 0.3966, 0.2331, 0.1148], ["H", "2i", 0.4685, 0.8108, 0.5384], ["O", "2i", 0.0473, 0.6926, 0.4602], ["O", "2i", 0.0525, 0.1257, 0.3927], ["O", "2i", 0.1355, 0.1027, 0.77], ["O", "2i", 0.2679, 0.4198, 0.0043], ["O", "2i", 0.2776, 0.5842, 0.7441], ["O", "2i", 0.4006, 0.3974, 0.6057], ["O", "2i", 0.4979, 0.2262, 0.8516], ["N", "2i", 0.1573, 0.5829, 0.2172]], "relaxed_in": "r²SCAN+rVV10", "before_relaxation": {"source": "a measured one from the Crystallography Open Database", "space_group": "P-1", "cell": {"a": 5.805, "b": 8.431, "c": 10.74, "alpha": 98.88, "beta": 105.17, "gamma": 91.68}, "sites": [["C", "2i", 0.0046, 0.2276, 0.0643], ["C", "2i", 0.1013, 0.8114, 0.5523], ["C", "2i", 0.2474, 0.321, 0.1029], ["C", "2i", 0.2927, 0.4324, 0.2341], ["C", "2i", 0.3567, 0.1179, 0.773], ["C", "2i", 0.3566, 0.8779, 0.5947], ["C", "2i", 0.441, 0.5166, 0.7055], ["C", "2i", 0.4602, 0.0037, 0.6854], ["H", "2i", 0.005, 0.84, 0.871], ["H", "2i", 0.018, 0.8419, 0.0187], ["H", "2i", 0.021, 0.561, 0.1603], ["H", "2i", 0.0681, 0.02, 0.7137], ["H", "2i", 0.122, 0.7014, 0.9448], ["H", "2i", 0.135, 0.627, 0.297], ["H", "2i", 0.234, 0.3798, 0.2947], ["H", "2i", 0.244, 0.656, 0.1922], ["H", "2i", 0.249, 0.367, 0.5815], ["H", "2i", 0.356, 0.371, 0.9605], ["H", "2i", 0.372, 0.9733, 0.3039], ["H", "2i", 0.376, 0.2448, 0.1142], ["H", "2i", 0.452, 0.82, 0.5472], ["O", "2i", 0.047, 0.6967, 0.4601], ["O", "2i", 0.0519, 0.1291, 0.3912], ["O", "2i", 0.1336, 0.1004, 0.7698], ["O", "2i", 0.2666, 0.419, 0.0068], ["O", "2i", 0.2837, 0.5819, 0.7438], ["O", "2i", 0.4054, 0.397, 0.6069], ["O", "2i", 0.4922, 0.2283, 0.8473], ["N", "2i", 0.1581, 0.5809, 0.2184]]}}, "values": {"formation_energy_eV_per_atom": -0.613, "energy_above_hull_meV_per_atom": 161, "cohesive_energy_eV_per_atom": 4.64, "band_gap_eV": 3.03, "gap_is_direct": false, "least_direct_gap_eV": 3.14, "density_g_per_cm3": 1.64, "volume_Å3_per_atom": 8.21, "magnetic_order": "none", "covalent_groups_of_non_metals_per_formula_unit": {"C4H10NO3": 1, "C4H3O4": 1}, "dimensions_of_bonding": 0, "is_polar": false, "nearest_neighbours_Å": {"H–O": 0.98, "H–N": 1.03, "C–H": 1.08, "C–O": 1.21}, "neighbours": {"C1": "3 H at 1.09 Å and 1 C at 1.51 Å", "C2, C5 and C7": "2 O at 1.21 to 1.32 Å (121 to 125° apart) and 1 C at 1.48 to 1.53 Å", "C3": "1 H at 1.09 Å, 1 O at 1.43 Å and 2 C at 1.51 and 1.53 Å", "C4": "1 H at 1.10 Å, 1 N at 1.50 Å and 2 C at 1.53 Å", "C6 and C8": "1 H at 1.08 to 1.09 Å and 2 C at 1.34 to 1.49 Å (C–C–C 129 to 130°)", "H1, H2, H5, H7, H11, H12 and H13": "1 C at 1.08 to 1.10 Å", "H3, H6 and H8": "1 N at 1.03 to 1.04 Å, facing 1 O at 1.81 to 1.89 Å (N–H···O 161 to 173°)", "H4": "2 O at 1.11 and 1.29 Å (178° apart)", "H9": "1 O at 1.03 Å, facing 1 O at 1.53 Å (O–H···O 174°)", "H10": "1 O at 0.98 Å, facing 1 O at 1.77 Å (O–H···O 166°)", "O1, O5 and O7": "1 C at 1.21 to 1.26 Å", "O2": "1 C at 1.27 Å and 1 H at 1.29 Å", "O3 and O6": "1 H at 1.03 to 1.11 Å and 1 C at 1.29 to 1.32 Å", "O4": "1 H at 0.98 Å and 1 C at 1.43 Å", "N": "3 H (1 at 1.03 and 2 at 1.04 Å) and 1 C at 1.50 Å"}, "lowest_mixture_of_other_formulas": [{"formula": "H2O", "space_group": "R-3", "share_of_atoms": 0.414, "formation_energy_eV_per_atom": -1.067, "structure_is_from": "the Materials Project"}, {"formula": "NH4HCO3", "space_group": "Pccn", "share_of_atoms": 0.345, "formation_energy_eV_per_atom": -0.965, "structure_is_from": "the Materials Project"}, {"formula": "C", "share_of_atoms": 0.241}], "energy_above_that_mixture_meV_per_atom": 161}, "measured": ["Measured at 150 K: a = 5.805 Å, b = 8.431 Å, c = 10.740 Å, α = 98.88°, β = 105.17° and γ = 91.68° (Acta Crystallographica E, 2004; COD 2203279). The relaxed volume is 4.7% smaller. In the measured cell, the relaxed fractional coordinates put every atom but H within 0.06 Å of its measured place, and every H within 0.26 Å. A measured place of H is often rough, above all where it was found with X-rays, which hardly see H and put it too near the atom that it is bonded to."], "notes_on_the_results": {"notes": ["DFT reaches this structure both by itself and after a learned potential has taken the relaxation's first steps. No distortion of lower symmetry was looked for, except any that an order of spins or orbitals brings, so the crystal may be unstable against one.", "The strongest bonds, judged by their lengths, form separate C₄H₁₀O₃N and C₄H₃O₄ groups, and the shortest contact between those is H–O at 1.53 Å. Between atoms other than H it is O–O at 2.56 Å.", "No moments survive from a start with parallel spins.", "The band gap is indirect, from the zone-boundary point k = (0.5, 0, −0.5) to the zone-boundary point k = (0, 0.5, 0). The least direct gap lies at a point near k = (0.36, 0.41, −0.08). Here k is in the reciprocal axes of the conventional cell."]}, "run_times": {"relaxation_and_ground_state": ["The learned potential PET-MAD, first guess at the structure, which DFT may not use (58 atoms): 45 s on 4 vCPUs (AMD EPYC).", "r²SCAN+rVV10 single point, 2 runs (58 atoms, 24 k-points, spin-polarised): 12 to 18 s each on 16 vCPUs (AMD EPYC).", "r²SCAN+rVV10 relaxation, 4 runs (58 atoms): from 15 s (24 k-points, 2 steps) to 39 s (24 k-points, 16 steps) on 16 vCPUs, summing to 1.7 min.", "r²SCAN+rVV10 single point with band energies, 3 runs (58 atoms, 24 k-points): from 12 s (bands at 30 k-points) to 20 s (bands at 85 k-points) on 16 vCPUs, summing to 47 s.", "Together these used 51 vCPU-minutes."]}}